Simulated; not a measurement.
{"formula": "Cs2RbTiF6", "space_group": "P-1", "property": "effective masses", "method": {"name": "r²SCAN+U without spin–orbit coupling or phonons, as the bare bands' conductivity masses, averaged over each edge's carriers at 300 K", "program": "The DFT code and BoltzTraP2 26.3.1"}, "notes": ["A carrier's mass is the harmonic mean over directions.", "The distance to the next band is the least at one k-point, among the states within 0.1 eV of the edge.", "A density-of-states mass is that of one band with both spins which would hold as many carriers.", "The moments are held in their order, which a real crystal may have lost at 300 K. Another order, even of nearly the same energy, can halve or double a heavy mass.", "Values are capped at 50 mₑ. A heavier mass is only rough, and the interpolation's noise can make it far too light.", "These masses can depend strongly on the U, and with the same U two codes differed by a quarter in one of our tests. Real carriers in such a crystal may hop as small polarons, which are left out.", "Coordinates of k are in the reciprocal axes of the conventional cell.", "The remaining notes are on the crystal's structure and ground state.", "In our tests on five chlorides and bromides, the gap in r²SCAN with a U was up to 1.5 eV too narrow. We have tested no fluoride, whose gap may be several eV too narrow.", "r²SCAN+U can choose the wrong magnetic order, or give one to a crystal that really has none.", "A U can give moments to a compound with one d electron that really has none, as it does the metal SrVO₃, and VO₂, whose ions really pair.", "With a U, an order of the d orbitals can distort a crystal far more than it really does."], "caution": "Some of these results are doubtful; see the notes after them.", "values": {"electron_mass_mₑ": 18, "electron_masses_by_direction_mₑ": {"at 2° from [011]": 12, "at 9° from the normal to the bc plane": 22, "at 9° from [01−1]": 26}, "electron_density_of_states_mass_mₑ": 11, "effective_density_of_conduction_states_at_300_K_per_cm3": 9.5e+20, "conduction_bottom_at": "zone-boundary point k = (0, 0.5, −0.5)", "distance_to_the_next_conduction_band_of_its_spin_eV": 0.0, "distance_to_the_conduction_bottom_of_the_other_spin_eV": 0.64, "hole_mass_mₑ": "over 50", "hole_masses_by_direction_mₑ": {"at 6° from [101]": 36, "at 6° from [110]": 43, "at 2° from [011]": "over 50"}, "hole_density_of_states_mass_mₑ": 17, "effective_density_of_valence_states_at_300_K_per_cm3": 1.8e+21, "valence_top_at": "zone-boundary point k = (0, 0.5, −0.5)", "distance_to_the_next_valence_band_of_its_spin_eV": "over 3", "distance_to_the_valence_top_of_the_other_spin_eV": "over 3"}, "structure": {"cell": {"a": 6.514, "b": 6.561, "c": 6.57, "alpha": 91.19, "beta": 119.48, "gamma": 119.02}, "sites": [["Cs", "2i", 0.499, 0.7471, 0.2503], ["Rb", "1a", 0, 0, 0], ["Ti", "1g", 0, 0.5, 0.5], ["F", "2i", 0.0083, 0.2976, 0.7261], ["F", "2i", 0.0503, 0.7414, 0.7269], ["F", "2i", 0.428, 0.6923, 0.6877]], "relaxed_in": "r²SCAN+U (U = 1.4 eV on Ti)", "starting_structure": "a calculated one from the Open Quantum Materials Database"}, "ground_state": {"method": "r²SCAN+U", "program": "dft", "energy_above_hull_meV_per_atom": 0, "magnetic_order": "ferromagnetic", "kind_of_order_is_decided_in_this_method": false}, "notes_on_the_results": {"notes": ["Holes, whose edge lies at the zone-boundary point k = (0, 0.5, −0.5): 36.0 mₑ at 6° from [101], 43.1 at 6° from [110] and 860 at 2° from [011], with a harmonic mean of 58. Their density-of-states mass, that of one band with both spins which would hold as many carriers as all their valleys do, is 17.2 mₑ. At the edge's own wavevector, the next band of its spin lies 4.78 eV lower. Among the states within 0.1 eV of the edge, that vertical distance falls to about 4.57 eV. The other spin's edge lies about 4.58 eV lower.", "The remaining notes are on the crystal's structure and ground state.", "The crystal's relaxation began in space group I4/m with 10 atoms in the primitive cell, and didn't keep that symmetry.", "The magnetic order is undecided, since the lowest states are too close to rank with confidence."], "on_the_method": {"known_error": "We have no test on magnets or on bands as narrow as its electrons' and holes', whose masses depend strongly on the functional and the U, and whose real carriers often hop as small polarons."}}, "run_times": {"this_property": ["r²SCAN+U single point with band energies, 4 runs (10 atoms, 6×6×6 k-mesh, spin-polarised): from 24 s (bands at 172 k-points) to 38 s (bands at 320 k-points) on 16 vCPUs, summing to 2.0 min.", "BoltzTraP2, band interpolation and Boltzmann transport (10 atoms, 3 bands, 291 irreducible k-points): 4 s on 4 vCPUs (AMD EPYC).", "Together these used 33 vCPU-minutes."]}}